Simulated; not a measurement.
{"fragment": "Cp", "formula": "C5H5", "abbreviations": {"Cp": "cyclopentadienyl, C5H5"}, "face": "Mo₅Si₃(110)", "about": "Part of a network of reactions for the thermal atomic layer deposition of Mo5Si3 on itself. The slab was cut from the crystal at rev-vdW-DF2's lattice (a = 9.661, c = 4.905 Å), and is 6.8 Å thick, with its lowest 39% of atoms held and Si outermost. In rev-vdW-DF2 it had the lowest surface energy of 18 endings of 3 low-index faces that aren't polar, each in its smallest cell, at chemical potentials midway between those of the film's equilibria with its two neighbouring solids. In rev-vdW-DF2's tests of this slab with Cl, CO and an adatom, a finer k-mesh than the energies' moved an energy of adsorption by up to 0.01 eV (0.7%), a wider cell (where the site was the same) by 0.010 eV (0.5%), and more held layers by 0.11 eV (5.8%), where the percentages are of those energies' mean size.", "method": "Plane-wave PAW DFT. rev-vdW-DF2 made the structures and vibrations, from starts that learned potentials proposed, and r²SCAN+rVV10, optB88-vdW and RPBE are single points on those structures. optB88-vdW is close kin to rev-vdW-DF2, so their agreement shows little, and RPBE has no dispersion, so it binds large fragments too weakly. A star marks what is adsorbed. Each fragment is alone in its cell on a clean face, where a film that grows is crowded and rough. Energies are electronic, with no zero-point energy unless they say so. The slab is Mo30Si24, with its lowest 21 atoms held, in a cell of 1.01 nm² by 22.5 Å, with a dipole correction. Its k-mesh is 2×2 shifted for structures and 3×3 for energies, which are extrapolated from a Gaussian smearing of 0.2 eV. Each energy had a search for lower electronic states. rev-vdW-DF2's also tested for a magnet, and the other methods have spin only where it found one. Free molecules and solids were relaxed in rev-vdW-DF2 too, in cells and meshes of their own, and each method has one cutoff for them and the slab. Atoms count as bonded within 1.22 times the sum of their covalent radii plus 0.1 Å, and hollows of different stacking aren't told apart. Wavenumbers are with the slab held still, so by the reduced mass the stretch of a bond to one of its atoms is too low, by up to about half where that atom is much the lighter.", "search": "The learned potential PET-MAD relaxed 112 starts, which were made by docking it at random sites. It then tried 96 changes to the lowest. Another learned potential relaxed 144 more starts. DFT relaxed 5 of the proposed structures.", "known_errors": ["Against 9 binding energies of H, O and small molecules on Ru, Rh and Ir, derived from measurements, the mean absolute error was 0.33 eV (29% of the mean size) in rev-vdW-DF2, 0.49 (43%) in r²SCAN+rVV10, 0.33 (29%) in optB88-vdW and 0.29 (25%) in RPBE. In rev-vdW-DF2, all of them were too strong. RPBE's error is mostly that of NH₃ and two alkanes, which it binds too weakly or not at all. In rev-vdW-DF2, 7 differences between them of over 0.2 eV (0.61 on average) were 25% off, and 100% had the right sign. So rev-vdW-DF2 missed our pass mark (0.2 eV and 25%, with differences under 50% off and 85% right in sign). Trends between faces are barely tested. No measured case had a halogen, a precursor or a large ligand, or was on Mo or a compound.", "A random 75 early fragments were searched again, about three times as hard and from another seed. In rev-vdW-DF2 that found a state over 0.1 eV lower (3% of a mean formation energy) in 6 of them, by at most 0.8 eV. The larger ones among them had had about 50 to 65 starts on PET-MAD, where later ones have 112."], "first_starts_that_became_something_else_on_PET-MAD": {"cyclo[CCHCHCHCH]* + H*": 4}, "formation_energy_eV": {"reaction": "5 CH4(g) → (Cp)* + 7.5 H2(g)", "rev-vdW-DF2": 5.19, "r²SCAN+rVV10": 5.9, "optB88-vdW": 5.18, "RPBE": 6.73, "range": "1.55 eV, 27% of their mean size (0.72 eV without RPBE)", "signs": "agree"}, "in_rev-vdW-DF2": {"bonded": "C to 1 Si (×2); C to 1 Mo", "bonds_to_the_slab_Å": {"C1–Si(s)": [1.96], "C3–Si(s)": [1.91], "C5–Mo(s)": [2.39]}, "own_bonds_Å": {"C1–C3": 1.54, "C3–C5": 1.54, "C5–C7": 1.46, "C1–C9": 1.49, "C7–C9": 1.36}, "bader_charge_e": -1.37, "bader_charges_e": {"C1": -0.55, "C3": -0.62, "C5": -0.22, "C7": -0.04, "C9": -0.07}, "work_function_eV": {"clean": 4.92, "with_it": 4.56}, "d_band_centre_of_the_bonded_atoms_when_clean_eV": -0.32, "largest_move_of_a_slab_atom_Å": 0.15, "poses_and_their_eV_above_it_on_the_structures_mesh": [["C to 1 Si (×2); C to 1 Mo", 0.0], ["C to 1 Mo (×3); C to 1 Si (×2)", 0.02], ["C to 1 Si; C to 2 Mo; H to 1 Mo; C to 1 Mo", 0.21], ["C to 1 Si (×2)", 0.36]], "structure_Å": "C1 0.00 0.00 1.91; H2 0.73 0.64 2.42; C3 -1.41 0.59 1.71; H4 -1.78 1.12 2.61; C5 -2.21 -0.69 1.39; H6 -3.29 -0.62 1.55; C7 -1.50 -1.76 2.10; H8 -1.92 -2.75 2.27; C9 -0.24 -1.36 2.45; H10 0.51 -1.97 2.94; Si(s) 0.52 -0.20 0.03; Si(s) -1.43 1.56 0.06; Mo(s) -1.96 -0.94 -0.98"}, "run_times": ["a search for a fragment's poses with the learned potential PET-MAD (64 atoms): 729 s on 16 vCPUs (Intel Xeon).", "relaxations with a learned potential, and not DFT (64 atoms): 23 s on one shared H100.", "rev-vdW-DF2 relaxation of a slab, 6 runs (54 to 64 atoms): 20 to 124 s each on 16 vCPUs (AMD EPYC, Intel Xeon).", "rev-vdW-DF2 single point on a slab, with a search for lower electronic states, 4 runs (54 to 64 atoms): 14 to 211 s each on 16 vCPUs (AMD EPYC, Intel Xeon).", "r²SCAN+rVV10 single point on a slab, with a search for lower electronic states, 2 runs (54 to 64 atoms): 105 to 168 s each on 16 vCPUs (Intel Xeon).", "optB88-vdW single point on a slab, with a search for lower electronic states, 2 runs (54 to 64 atoms): 19 to 76 s each on 16 vCPUs (AMD EPYC, Intel Xeon).", "RPBE single point on a slab, with a search for lower electronic states, 2 runs (54 to 64 atoms): 16 to 21 s each on 16 vCPUs (AMD EPYC).", "rev-vdW-DF2 force constants of an adsorbate by finite differences in the DFT code, 2 runs (64 atoms): 392 to 1,024 s each on 16 vCPUs (Intel Xeon)."]}